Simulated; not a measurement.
{"formula": "Ti2Co3Ga", "space_group": "P-3m1", "property": "surface energy and work function", "of": {"face": "(1 0 -1 0)", "termination": "TiCo2Ga, with Ti2Co2 at 1.19 Å beneath it as cut"}, "method": {"name": "r²SCAN on a slab", "program": "dft", "known_error": "In our r²SCAN tests on four faces of Fe and Ni, work functions were 0.25 to 1.0 eV too low, and Fe's mean surface energy matched measurement; other magnets' are untested."}, "notes": ["The slab was started in the crystal's magnetic order, and no other was tried at the face.", "The surface stress is rough: in our test on one face of a metal, it went from 0.8 to 1.9 N/m with the mesh and the thickness.", "The moments are sizes, for each element's outermost atoms, however deep those lie. Each is within a sphere whose radius is about 0.4 of its atom's shortest bond, so a change in that bond at the face changes the value by that alone.", "The slab is bare and stoichiometric. A learned potential (PET-OMat) chose its cut and starting positions, from which r²SCAN relaxed it. A reconstruction may have been missed, and no other thickness was tried.", "The remaining notes are on the crystal's structure and ground state.", "r²SCAN puts the magnetic metals Cr, Fe and Co too low in energy beside many of their compounds, so one that has been made can seem unstable, most of all where that element is among its competing phases.", "r²SCAN can give a metal moments that are too large, or that the real one lacks, and can choose the wrong order."], "caution": "Some of these results are doubtful; see the notes after them.", "structure": {"cell": {"a": 4.135, "c": 10.197}, "sites": [["Ti", "1a", 0, 0, 0], ["Ti", "1b", 0, 0, 0.5], ["Ti", "2d", "1/3", "2/3", 0.1771], ["Co", "2c", 0, 0, 0.248], ["Co", "2d", "1/3", "2/3", 0.4185], ["Co", "2d", "1/3", "2/3", 0.9188], ["Ga", "2d", "1/3", "2/3", 0.6641]], "relaxed_in": "r²SCAN", "starting_structure": "a calculated one from the Alexandria database", "slab": {"atoms": 36, "thickness_A": 10.7, "surface_cell": {"a": 4.13, "b": 10.2, "gamma": 90.0}}}, "values": {"surface_energy_J_per_m2": 2.65, "work_function_eV": 4.15, "tensile_surface_stress_averaged_over_directions_N_per_m": 1.9, "outer_atoms_move_out_from_slab_middle_A": {"Co": -0.12, "Ga": -0.1, "Ti": -0.05}, "moment_within_spheres_of_topmost_atoms_μB": {"Co": 1.43, "Ti": 0.46}, "their_moment_within_spheres_in_the_crystal_μB": {"Co": 1.1, "Ti": 0.3}}, "ground_state": {"method": "r²SCAN", "program": "dft", "energy_above_hull_meV_per_atom": 8, "magnetic_order": "ferromagnetic"}, "notes_on_the_results": {"notes": ["Those differ slightly, which adds to the error of any difference between the runs, and can by itself fail a check.", "The cut breaks 23.7 Ti–Co (2.49 to 2.58 Å), 19.0 Co–Co (2.91 to 2.95 Å), 14.2 Co–Ga (2.53 to 2.55 Å), 14.2 Ti–Ga (2.88 to 2.92 Å) and 4.7 Ti–Ti (2.99 Å) bonds per nm², for the two new faces together."]}, "run_times": {"this_property": ["The learned potential PET-OMat, first guess at the structure, which DFT may not use (12 atoms): 8 s on 4 vCPUs (AMD EPYC).", "The learned potential PET-OMat, screening and relaxations of candidate slabs, 3 runs (at most 96 atoms): from 33 s (1 face) to 2.6 min (13 faces) on 16 vCPUs (AMD EPYC), summing to 3.7 min.", "r²SCAN relaxation in a fixed cell, 3 runs (spin-polarised, cell with vacuum): from 3.0 min (36 atoms, 36 k-points, 6 steps) to 4.4 min (60 atoms, 24 k-points, 7 steps) on 16 vCPUs (Intel Xeon), summing to 11 min.", "r²SCAN single point, 8 runs (spin-polarised): from 13 s (12 atoms, 1,372 k-points) to 4.9 min (60 atoms, 48 k-points, cell with vacuum) on 16 vCPUs, summing to 16 min.", "r²SCAN relaxation in a fixed cell, with its SCF unconverged (12 atoms, 81 k-points, spin-polarised, cell with vacuum): 2.6 min on 16 vCPUs (Intel Xeon).", "r²SCAN relaxation in a fixed cell (12 atoms, 81 k-points, spin-polarised, cell with vacuum, 6 steps): 3.7 min on 16 vCPUs (AMD EPYC).", "Together these used 10 vCPU-hours.", "These runs were for 4 cuts of its faces together."]}}